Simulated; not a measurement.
{"property": "hyperfine couplings of a paramagnetic defect, as ESR and ENDOR would see them", "host": "wurtzite AlN", "formula": "AlN", "defect": "Ge on a site of Al next to Ge on a site of Al", "symbol": "Ge_Al–Ge_Al", "charge": 1, "spin_S": "1/2", "method": "Every coupling is calculated by DFT, and not measured, in the plane-wave PAW program VASP 6.6.1 (a patched build), with the tensors as in Szász, Hornos, Marsman and Gali (Phys. Rev. B 88, 075202). Each is under its method's name: the screened hybrid HSE06; DD-PBE0, an unscreened hybrid with a share of 1/ε∞ = 0.236 of exact exchange (with ε∞ from r²SCAN in our DFT code); the meta-GGA r²SCAN; or the GGA PBEsol. With less exact exchange a trapped carrier tends to spread further. The cell has 160 sites, on r²SCAN's lattice from our DFT code, with the Γ point alone, a cutoff of 400 eV and the PAW files Al_GW, Ge_d_GW and N. The starting structure and the spin came from an earlier search over sites, shapes and spins, in r²SCAN and HSE06 in our DFT code. HSE06 relaxed it at that spin, aiming at forces under 0.05 eV/Å. Each method was then made self-consistent at that one structure and spin, from HSE06's orbitals. To show the one k-point's error, which is probably smaller in the hybrids, PBEsol was also run on a 2×2×2 Monkhorst–Pack mesh. The contact term includes VASP's perturbative term for the core's polarisation at N, which VASP finds with a GGA's potential in every method. It leaves out the frozen core's polarisation at Al and Ge. The calculation is scalar-relativistic, with no spin–orbit coupling, and so has no g shift and no orbital term. It has no vibrations either. Nuclear spins, moments and abundances are from EasySpin's table, after Stone (IAEA INDC(NDS)-0658 and 0650).", "lab_check": "For nuclei other than transition-metal guests' own, the method passed its check against 73 measured couplings of 45 centres: HSE06's median error in a coupling's size was 7%, with 65 within 30%. DD-PBE0's was 7%, r²SCAN's 10% and PBEsol's 19%. HSE06's median error in 16 measured quadrupole couplings' sizes was 8%, and 58 of 71 centres had the point group of their source's model. Signs weren't checked, and many of the measured values were read from abstracts or from others' tables. Another 8 measured centres have no finished calculation.", "known_error": "In tests in HSE06 on a few centres, the largest coupling of the atom with the most spin changed by up to 7% in a cell twice as large (5 centres, in SiC, AlN, Si₃N₄ and HfO₂), by up to 3% with a higher cutoff and finer grids (9 centres), and by under 1% when relaxed further (10). In the first two of those tests, weaker couplings changed by up to 11% and 6%. All of those were at the Γ point. For five more centres in smaller cells of InGaZnO₄, In₂O₃ and ZnO, three of them at a mean-value point, the higher cutoff and finer grids changed none by over 4%. In narrower gaps the spin reaches further, and the errors are larger: for Se⁺ in Si, in PBEsol, 512 sites on a mesh changed the nearest Si's coupling by about 20%, and a weaker one by over a factor of two. Each PAW file was tested on a few small radicals or free ions, against all-electron X2C in PySCF in the same functional, with the coupling's operator by our own code. Each isotope below has VASP's error in a for the worst test with s-like spin, and for the worst with pure p or d spin, whose a comes from polarisation alone, where there was such a test. Those errors are percentages of the all-electron HSE06 value, and a positive one lies on the side away from zero. With p or d spin, much of r²SCAN's and PBEsol's difference from HSE06 in a is this error in the core's treatment, so b and the atoms' spins compare the functionals more fairly. The field gradients weren't tested in that way. Quadrupole couplings of B, Zn, Ga, Ge and In may be somewhat off. Searching 61 defects again, with three times the random moves, found a lower state at 7 of their 183 stable charges (4%).", "definitions": "Couplings are for H = S·A·I, with the state's whole spin S, and include the sign of the isotope's magnetic moment. The isotropic part a is the contact term. The axial part b is half of the dipolar principal value of largest size, so an axial tensor has a + 2b along its axis and a − b across it. At g = 2, 28.0 MHz splits a line by 1 mT. Vzz is the electric field gradient's principal value of largest size, and η is |Vxx − Vyy|/|Vzz|. In the methods other than HSE06, b and Vzz are from the principal values whose axes lie nearest to HSE06's. An atom's spin is the net spin, in electrons, of all the space that is nearer to it than to any other atom, so a vacancy's is shared among its neighbours. The parts by angular momentum are those within its PAW sphere, which misses much of a diffuse orbital and can take in some of a neighbour's. Places are in Å from the defect's middle. They and the axes are in the Cartesian frame of the primitive cell below. A small v is a vacancy.", "notes": ["In the search this charge was never the lowest, at any Fermi level in the gap, so it would be seen only out of equilibrium, as after light or irradiation.", "The quadrupole coupling of Al may be somewhat too small, through its PAW file."], "structure_in_HSE06": {"in_words": "One Ge lies on a 4-fold site of Al, with 4 N at 1.82 to 1.89 Å. One Ge lies on a 4-fold site of Al, with 4 N at 1.94 to 2.20 Å. Those two atoms are 3.22 Å apart.", "atoms_as_element_x_y_z_spin": ["Ge 0.80 -0.47 -1.32 0.02", "Ge -0.80 0.47 1.32 0.30", "N 0.97 -0.57 0.49 0.23", "N 2.30 0.47 -1.90 0.01", "N 0.74 -2.24 -1.90 0.01", "N -0.77 0.44 -1.84 0.00", "N -2.39 -0.41 0.65 0.07", "N -0.85 2.29 0.64 0.07", "N -0.88 0.50 3.28 0.13"]}, "spin_on_all_atoms_by_element": {"HSE06": {"Al": 0.1, "Ge": 0.32, "N": 0.58}, "DD-PBE0": {"Al": 0.1, "Ge": 0.32, "N": 0.58}, "r²SCAN": {"Al": 0.1, "Ge": 0.31, "N": 0.59}, "PBEsol": {"Al": 0.14, "Ge": 0.28, "N": 0.58}, "PBEsol on the mesh": {"Al": 0.11, "Ge": 0.3, "N": 0.58}}, "isotopes": {"⁷³Ge": {"I": "9/2", "γ/2π_MHz/T": -1.49, "Q_barn": -0.19, "natural_abundance_percent": 7.73, "tests_on_radicals": {"with s-like spin": {"all_electron_a_in_HSE06_MHz": -209, "VASP's_error_percent": {"HSE06": -3, "r²SCAN": -4, "PBEsol": 0}}, "with pure p spin": {"all_electron_a_in_HSE06_MHz": -60.2, "VASP's_error_percent": {"HSE06": -12, "r²SCAN": -18, "PBEsol": 1}}, "VASP's_error_in_b_in_HSE06_percent": -1}}, "¹⁴N": {"I": "1", "γ/2π_MHz/T": 3.078, "Q_barn": 0.02044, "natural_abundance_percent": 99.632, "tests_on_radicals": {"with s-like spin": {"all_electron_a_in_HSE06_MHz": 127, "VASP's_error_percent": {"HSE06": 2, "r²SCAN": 13, "PBEsol": 5}}, "with pure p spin": {"all_electron_a_in_HSE06_MHz": 26.2, "VASP's_error_percent": {"HSE06": 6, "r²SCAN": 67, "PBEsol": 22}}, "VASP's_error_in_b_in_HSE06_percent": 3}}, "²⁷Al": {"I": "5/2", "γ/2π_MHz/T": 11.103, "Q_barn": 0.1466, "natural_abundance_percent": 100.0, "tests_on_radicals": {"with s-like spin": {"all_electron_a_in_HSE06_MHz": 640, "VASP's_error_percent": {"HSE06": -1, "r²SCAN": -5, "PBEsol": 0}}, "with pure p spin": {"all_electron_a_in_HSE06_MHz": -118, "VASP's_error_percent": {"HSE06": 4, "r²SCAN": 11, "PBEsol": -4}}, "VASP's_error_in_b_in_HSE06_percent": 0}}}, "about_the_shells": "No symmetry was imposed on the runs. The approximate point group has those of the crystal's operations that keep the nearby atoms within 0.07 Å (0.2 Å in a flexible network, if its bonds match), and the main spins and their couplings within 15%, in HSE06 or on a mesh if one was run. Spins and tensors are averaged over it, since the supercell and its k-point often have less symmetry than the defect. Where they split like nuclei by more than that, the group found is too low. A shell is the nuclei of one element that lie about as far from the defect's middle and whose principal values match within about 5% of the largest, by symmetry or by chance. Its values are their mean, and its place, neighbours and axis are those of one of them. Only the defect's own atoms, those with the most spin and the most strongly coupled are given, and none that lies nearly as close to the defect's image in the next cell. The values are for one frozen structure, whose spin can be gathered on fewer atoms than ESR finds. A real centre that hops or tunnels between like distortions shows their average, and one on another of the host's sites may differ.", "approximate_point_group": "Cs", "shells": [{"nucleus": "⁷³Ge", "count": 1, "role": "the defect's own and the one with the most spin in HSE06", "place_Å": "-0.80 0.47 1.32", "neighbours": "4 N at 1.94 to 2.20 Å", "spin_on_each_atom": {"HSE06": 0.3, "DD-PBE0": 0.297, "r²SCAN": 0.296, "PBEsol": 0.26, "PBEsol on the mesh": 0.281}, "spin_in_its_sphere_in_HSE06": {"s": 0.205, "p": 0.051}, "isotropic_a_MHz": {"HSE06": -777, "DD-PBE0": -776, "r²SCAN": -764, "PBEsol": -680, "PBEsol on the mesh": -734}, "axial_b_MHz": {"HSE06": -6.88, "DD-PBE0": -6.81, "r²SCAN": -6.51, "PBEsol": -4.97, "PBEsol on the mesh": -5.52}, "principal_values_in_HSE06_MHz": [-790, -771, -769], "axis_of_b_in_HSE06": "0.87 -0.50 -0.03", "quadrupole_coupling_eQVzz/h_MHz": {"HSE06": 12.7, "DD-PBE0": 12.5, "r²SCAN": 12.1, "PBEsol": 8.55, "PBEsol on the mesh": 8.97}, "η_in_HSE06": 0.74}, {"nucleus": "⁷³Ge", "count": 1, "role": "the defect's own", "caution": "Some of these results are doubtful; see the notes after them.", "place_Å": "0.80 -0.47 -1.32", "from_the_nearest_atom_with_the_most_spin_Å": 3.22, "neighbours": "4 N at 1.82 to 1.89 Å", "spin_on_each_atom": {"HSE06": 0.018, "DD-PBE0": 0.018, "r²SCAN": 0.018, "PBEsol": 0.019, "PBEsol on the mesh": 0.021}, "spin_in_its_sphere_in_HSE06": {"s": 0.001, "p": 0.005, "d": 0.004}, "isotropic_a_MHz": {"HSE06": -3.1, "DD-PBE0": -3.14, "r²SCAN": -5.69, "PBEsol": -8.39, "PBEsol on the mesh": -3.82}, "axial_b_MHz": {"HSE06": -1.29, "DD-PBE0": -1.29, "r²SCAN": -1.35, "PBEsol": -1.18, "PBEsol on the mesh": -1.41}, "principal_values_in_HSE06_MHz": [-5.67, -2.01, -1.61], "axis_of_b_in_HSE06": "0.75 -0.44 0.49", "quadrupole_coupling_eQVzz/h_MHz": {"HSE06": -9.62, "DD-PBE0": -9.59, "r²SCAN": -8.77, "PBEsol": -8.16, "PBEsol on the mesh": -8.61}, "η_in_HSE06": 0.81, "notes_on_the_results": {"caution": ["Between the one k-point and the mesh, PBEsol differs by over a third in this shell's largest hyperfine coupling, so every method is rough there."]}}, {"nucleus": "¹⁴N", "count": 1, "place_Å": "0.97 -0.57 0.49", "from_the_nearest_atom_with_the_most_spin_Å": 2.2, "neighbours": "2 Ge at 1.82 to 2.20 Å and 2 Al at 1.87 Å", "spin_on_each_atom": {"HSE06": 0.226, "DD-PBE0": 0.226, "r²SCAN": 0.224, "PBEsol": 0.199, "PBEsol on the mesh": 0.21}, "spin_in_its_sphere_in_HSE06": {"s": 0.038, "p": 0.132}, "isotropic_a_MHz": {"HSE06": 118, "DD-PBE0": 118, "r²SCAN": 120, "PBEsol": 102, "PBEsol on the mesh": 98.9}, "core's_part_of_a_in_HSE06_MHz": -8.03, "axial_b_MHz": {"HSE06": 9.79, "DD-PBE0": 9.81, "r²SCAN": 9.82, "PBEsol": 8.24, "PBEsol on the mesh": 8.9}, "principal_values_in_HSE06_MHz": [138, 108, 108], "axis_of_b_in_HSE06": "0.80 -0.46 -0.37", "quadrupole_coupling_eQVzz/h_MHz": {"HSE06": 1.54, "DD-PBE0": 1.54, "r²SCAN": 1.56, "PBEsol": 1.48, "PBEsol on the mesh": 1.46}, "η_in_HSE06": 0.75}, {"nucleus": "¹⁴N", "count": 1, "place_Å": "-0.88 0.50 3.28", "from_the_nearest_atom_with_the_most_spin_Å": 1.96, "neighbours": "3 Al at 1.87 to 1.91 Å and 1 Ge at 1.96 Å", "spin_on_each_atom": {"HSE06": 0.131, "DD-PBE0": 0.132, "r²SCAN": 0.133, "PBEsol": 0.12, "PBEsol on the mesh": 0.127}, "spin_in_its_sphere_in_HSE06": {"s": 0.021, "p": 0.077}, "isotropic_a_MHz": {"HSE06": 63.0, "DD-PBE0": 62.9, "r²SCAN": 66.2, "PBEsol": 59.3, "PBEsol on the mesh": 58.6}, "core's_part_of_a_in_HSE06_MHz": -4.88, "axial_b_MHz": {"HSE06": 5.96, "DD-PBE0": 5.99, "r²SCAN": 6.08, "PBEsol": 5.22, "PBEsol on the mesh": 5.6}, "principal_values_in_HSE06_MHz": [74.9, 57.1, 56.9], "axis_of_b_in_HSE06": "-0.26 0.15 0.95", "quadrupole_coupling_eQVzz/h_MHz": {"HSE06": 1.51, "DD-PBE0": 1.5, "r²SCAN": 1.52, "PBEsol": 1.56, "PBEsol on the mesh": 1.43}, "η_in_HSE06": 0.09}, {"nucleus": "¹⁴N", "count": 2, "place_Å": "-2.39 -0.41 0.65", "from_the_nearest_atom_with_the_most_spin_Å": 1.94, "neighbours": "3 Al at 1.90 to 1.91 Å and 1 Ge at 1.94 Å", "spin_on_each_atom": {"HSE06": 0.067, "DD-PBE0": 0.067, "r²SCAN": 0.066, "PBEsol": 0.065, "PBEsol on the mesh": 0.069}, "spin_in_its_sphere_in_HSE06": {"s": 0.012, "p": 0.036}, "isotropic_a_MHz": {"HSE06": 36.5, "DD-PBE0": 36.7, "r²SCAN": 38.3, "PBEsol": 38.0, "PBEsol on the mesh": 34.4}, "core's_part_of_a_in_HSE06_MHz": -2.13, "axial_b_MHz": {"HSE06": 2.95, "DD-PBE0": 2.98, "r²SCAN": 2.96, "PBEsol": 2.67, "PBEsol on the mesh": 2.97}, "principal_values_in_HSE06_MHz": [42.3, 33.5, 33.5], "axis_of_b_in_HSE06": "0.94 0.19 0.29", "quadrupole_coupling_eQVzz/h_MHz": {"HSE06": 1.69, "DD-PBE0": 1.69, "r²SCAN": 1.71, "PBEsol": 1.68, "PBEsol on the mesh": 1.6}, "η_in_HSE06": 0.07}, {"nucleus": "²⁷Al", "count": 2, "place_Å": "-2.40 3.18 1.25", "from_the_nearest_atom_with_the_most_spin_Å": 3.16, "neighbours": "4 N at 1.88 to 1.90 Å", "spin_on_each_atom": {"HSE06": 0.009, "DD-PBE0": 0.009, "r²SCAN": 0.008, "PBEsol": 0.009, "PBEsol on the mesh": 0.009}, "spin_in_its_sphere_in_HSE06": {"s": 0.001, "p": 0.002, "d": 0.002}, "isotropic_a_MHz": {"PBEsol": 16.3, "PBEsol on the mesh": 10.6}, "axial_b_MHz": {"HSE06": 0.82, "DD-PBE0": 0.83, "r²SCAN": 0.81, "PBEsol": 0.76, "PBEsol on the mesh": 0.77}, "principal_values_in_HSE06_MHz": [15.2, 12.9, 12.6], "axis_of_b_in_HSE06": "0.79 0.12 -0.60", "quadrupole_coupling_eQVzz/h_MHz": {"HSE06": -2.2, "DD-PBE0": -2.2, "r²SCAN": -2.14, "PBEsol": -2.19, "PBEsol on the mesh": -2.16}, "η_in_HSE06": 0.83}, {"nucleus": "²⁷Al", "count": 2, "caution": "Some of these results are doubtful; see the notes after them.", "place_Å": "2.30 -4.94 1.24", "from_the_nearest_atom_with_the_most_spin_Å": 6.23, "neighbours": "4 N at 1.88 to 1.90 Å", "spin_on_each_atom": {"HSE06": 0.003, "DD-PBE0": 0.003, "r²SCAN": 0.003, "PBEsol": 0.004, "PBEsol on the mesh": 0.003}, "spin_in_its_sphere_in_HSE06": {"s": 0.002, "p": 0.001}, "isotropic_a_MHz": {"HSE06": 13.0, "DD-PBE0": 13.1, "r²SCAN": 14.1, "PBEsol": 18.0, "PBEsol on the mesh": 9.21}, "axial_b_MHz": {"HSE06": 0.25, "DD-PBE0": 0.25, "r²SCAN": 0.27, "PBEsol": 0.23, "PBEsol on the mesh": 0.3}, "principal_values_in_HSE06_MHz": [13.5, 12.9, 12.7], "axis_of_b_in_HSE06": "0.33 0.85 -0.41", "quadrupole_coupling_eQVzz/h_MHz": {"HSE06": 1.84, "DD-PBE0": 1.85, "r²SCAN": 1.82, "PBEsol": 1.79, "PBEsol on the mesh": 1.77}, "η_in_HSE06": 0.06, "notes_on_the_results": {"caution": ["Between the one k-point and the mesh, PBEsol differs by over a third in this shell's largest hyperfine coupling, so every method is rough there."]}}, {"nucleus": "²⁷Al", "count": 2, "place_Å": "0.77 -2.28 1.23", "from_the_nearest_atom_with_the_most_spin_Å": 3.17, "neighbours": "4 N at 1.87 to 1.89 Å", "spin_on_each_atom": {"HSE06": 0.004, "DD-PBE0": 0.004, "r²SCAN": 0.002, "PBEsol": 0.005, "PBEsol on the mesh": 0.004}, "spin_in_its_sphere_in_HSE06": {"s": -0.001, "p": -0.001}, "isotropic_a_MHz": {"HSE06": -8.99, "DD-PBE0": -8.96, "r²SCAN": -8.9, "PBEsol": -6.25, "PBEsol on the mesh": -7.74}, "axial_b_MHz": {"HSE06": -0.36, "DD-PBE0": -0.36, "r²SCAN": -0.3, "PBEsol": -0.37, "PBEsol on the mesh": -0.39}, "principal_values_in_HSE06_MHz": [-9.72, -8.97, -8.29], "quadrupole_coupling_eQVzz/h_MHz": {"HSE06": -2.54, "DD-PBE0": -2.54, "r²SCAN": -2.46, "PBEsol": -2.51, "PBEsol on the mesh": -2.47}, "η_in_HSE06": 0.43}], "agreement_between_methods": {"about": "Each is against HSE06. The overlap is 1 − Σ|s − s′|/Σ(|s| + |s′|) over all atoms, and is 1 where their spins are the same. The counts and the mean are over the shells above that have a principal value of 5 MHz or more in HSE06, and the mean is of the changes' sizes, in the principal value whose axis lies nearest to that of HSE06's largest. DD-PBE0 has nearly HSE06's share of exact exchange in this host, so their agreement is little test.", "DD-PBE0": {"overlap_of_the_atoms'_spins": 1.0, "shells_with_the_same_sign_of_a": "8 of 8", "same_strongest_shell": true, "mean_change_in_the_largest_principal_value_percent": 0}, "r²SCAN": {"overlap_of_the_atoms'_spins": 0.98, "shells_with_the_same_sign_of_a": "8 of 8", "same_strongest_shell": true, "mean_change_in_the_largest_principal_value_percent": 9}, "PBEsol": {"overlap_of_the_atoms'_spins": 0.92, "shells_with_the_same_sign_of_a": "8 of 8", "same_strongest_shell": true, "mean_change_in_the_largest_principal_value_percent": 26}}, "host_crystal": {"space_group": "P6_3mc", "primitive_cell_Å": ["3.1071 0.0000 0.0000", "-1.5536 2.6908 0.0000", "0.0000 0.0000 4.9789"], "supercell_matrix": [[-4, 0, 0], [1, -2, 2], [2, 5, 0]], "nearest_image_Å": 12.4}, "run_times": ["a rough start in PBEsol or PBEsol+U, an HSE06 relaxation, and the couplings in HSE06 and then in the three other methods, and in PBEsol on a mesh, in VASP (160 atoms): 4,451 s on 16 vCPUs (AMD EPYC)."]}